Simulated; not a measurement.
{"formula": "Hf2FePdBi2", "space_group": "I-42d", "property": "effective masses", "method": {"name": "r²SCAN without spin–orbit coupling or phonons, as the bare bands' conductivity masses, averaged over each edge's carriers at 300 K", "program": "The DFT code and BoltzTraP2 26.3.1", "known_error": "We have no test on the edges of a gap that may lie between d levels, whose masses depend strongly on the functional."}, "notes": ["A carrier's mass is the harmonic mean over directions.", "The distance to the next band is the least at one k-point, among the states within 0.1 eV of the edge.", "A density-of-states mass gives the effective density of states at 300 K, and can lie under the conductivity mass where a band isn't parabolic.", "The remaining notes are on the crystal's structure and ground state.", "r²SCAN puts the magnetic metals Cr, Fe and Co too low in energy beside many of their compounds, so one that has been made can seem unstable, most of all where that element is among its competing phases."], "caution": "The crystal's structure or ground state is in some doubt; see the notes after the results.", "values": {"electron_mass_mₑ": 0.44, "electron_masses_by_direction_mₑ": {"in the ab plane": 0.44, "along c": 0.43}, "electron_density_of_states_mass_mₑ": 0.37, "effective_density_of_conduction_states_at_300_K_per_cm3": 5.6e+18, "conduction_bottom_at": "Γ", "distance_to_the_next_conduction_band_eV": 0.16, "hole_mass_mₑ": 1.6, "hole_masses_by_direction_mₑ": {"in the ab plane": 1.3, "along c": 3.4}, "hole_density_of_states_mass_mₑ": 3.2, "effective_density_of_valence_states_at_300_K_per_cm3": 1.4e+20, "valence_top_at": "Γ", "distance_to_the_next_valence_band_eV": 0.0}, "structure": {"cell": {"a": 6.327, "c": 12.523}, "sites": [["Hf", "8d", 0.2377, 0.25, 0.125], ["Fe", "4a", 0, 0, 0], ["Pd", "4b", 0, 0, 0.5], ["Bi", "8d", 0.7638, 0.25, 0.125]], "relaxed_in": "r²SCAN", "starting_structure": "a calculated one from the Open Quantum Materials Database"}, "ground_state": {"method": "r²SCAN", "program": "dft", "energy_above_hull_meV_per_atom": 69, "magnetic_order": "none"}, "notes_on_the_results": {"notes": ["The remaining notes are on the crystal's structure and ground state.", "Spin–orbit coupling narrows the gap in r²SCAN little, if at all. In our tests on such compounds of Pb, Bi or Po, that gap was typically 20 to 30% narrower than HSE06's, which may itself be too wide."]}, "run_times": {"this_property": ["r²SCAN single point with band energies (12 atoms, 5×5×5 k-mesh, bands at 27 k-points): 35 s on 4 vCPUs (AMD EPYC).", "r²SCAN single point with band energies, 5 runs (12 atoms, 5×5×5 k-mesh): from 13 s (bands at 66 k-points) to 61 s (bands at 320 k-points) on 16 vCPUs (AMD EPYC), summing to 3.1 min.", "BoltzTraP2, band interpolation and Boltzmann transport (12 atoms, 9 bands, 465 irreducible k-points): 9 s on 4 vCPUs (AMD EPYC).", "Together these used 53 vCPU-minutes."]}}